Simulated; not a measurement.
{"formula": "Sc6RhAg", "space_group": "I4/mmm", "property": "relaxed structure and formation energy", "method": {"name": "r²SCAN", "program": "dft", "known_error": "On alloys and other crystals with few anions or none in our tests, it missed measured formation enthalpies by 0.05 eV per atom and volumes by 1.5% on average. Its competing phases and elements may have used any of our builds. Put on one zero, their energies agreed within 0.13 meV per atom in nine of ten, but about one magnetic run in fifty ended in another state."}, "notes": ["A learned potential took the relaxation's first steps, and DFT finished it. No distortion of lower symmetry was looked for, except any that an order of spins or orbitals brings, so the crystal may be unstable against one.", "The hull is built from a list of measured and predicted phases of these elements, in the same method. Most of those were relaxed by a learned potential and then loosely by DFT, which in a few left the potential's cell as it was.", "In our tests the cohesive energies of 22 transition metals missed by 0.4 eV per atom on average, and a compound carries its elements' errors in proportion.", "The states at the Fermi level are averaged over about 0.1 eV.", "A label such as Sc1 counts that element's sites, in the structure's order.", "The formation energy is relative to hcp Sc (ferromagnetic in r²SCAN, unlike the real metal; the moments lower that metal by about 40 meV per Sc atom), fcc Rh and fcc Ag.", "Our list of phases has no other structure of this formula, so none was compared.", "r²SCAN can give a metal moments that are too large, or that the real one lacks, and can choose the wrong order."], "structure": {"cell": {"a": 4.727, "c": 15.54}, "sites": [["Sc", "4e", 0, 0, 0.2483], ["Sc", "8g", 0, 0.5, 0.1033], ["Rh", "2a", 0, 0, 0], ["Ag", "2b", 0, 0, 0.5]], "relaxed_in": "r²SCAN", "before_relaxation": {"source": "a calculated one from the Alexandria database", "space_group": "I4/mmm", "cell": {"a": 4.742, "c": 15.361}, "sites": [["Sc", "4e", 0, 0, 0.2485], ["Sc", "8g", 0, 0.5, 0.1051], ["Rh", "2a", 0, 0, 0], ["Ag", "2b", 0, 0, 0.5]]}}, "values": {"formation_energy_eV_per_atom": -0.28, "energy_above_hull_meV_per_atom": 82, "cohesive_energy_eV_per_atom": 4.34, "band_gap_eV": 0.0, "states_at_fermi_level_per_eV_per_atom": 0.59, "unenhanced_sommerfeld_coefficient_mJ_per_K2_per_mol_of_atoms": 1.39, "density_g_per_cm3": 4.6, "volume_Å3_per_atom": 21.7, "magnetic_order": "antiferromagnetic", "kind_of_order_is_decided_in_this_method": true, "net_moment_μB_per_formula_unit": 0.0, "dimensions_of_bonding": 3, "is_polar": false, "nearest_neighbours_Å": {"Sc–Ag": 2.86, "Sc–Rh": 2.86, "Sc–Sc": 3.21}, "neighbours": {"Sc1": "12 Sc (4 at 3.27, 4 at 3.30 and 4 at 3.34 Å) [cuboctahedron]", "Sc2": "2 Rh at 2.86 Å, 2 Ag at 2.86 Å and 9 Sc at 3.21 to 3.34 Å", "Rh": "8 Sc at 2.86 Å and 4 Ag at 3.34 Å", "Ag": "8 Sc at 2.86 Å and 4 Rh at 3.34 Å"}, "lowest_mixture_of_other_formulas": [{"formula": "Sc50Rh13Ag3", "space_group": "Fm-3", "share_of_atoms": 0.635, "formation_energy_eV_per_atom": -0.481, "structure_is_by_analogy": true}, {"formula": "Sc2Ag", "space_group": "Fd-3m", "share_of_atoms": 0.288, "formation_energy_eV_per_atom": -0.195, "structure_is_from": "Alexandria"}, {"formula": "Sc", "share_of_atoms": 0.077}], "energy_above_that_mixture_meV_per_atom": 82}, "run_times": {"relaxation_and_ground_state": ["The learned potential PET-MAD, first guess at the structure, which DFT may not use (8 atoms): 15 s on 4 vCPUs (AMD EPYC).", "r²SCAN single point, 17 runs (8 atoms): from 11 s (243 k-points, light settings) to 47 s (243 k-points, spin-polarised, light settings) on 4 vCPUs (Intel Xeon), summing to 8.7 min.", "r²SCAN single point, 11 runs (spin-polarised): from 9 s (16 atoms, 144 k-points, light settings) to 2.0 min (32 atoms, 108 k-points, light settings) on 16 vCPUs, summing to 8.3 min.", "r²SCAN relaxation, 2 runs (spin-polarised): 13 s (8 atoms, 243 k-points, 5 steps) and 35 s (16 atoms, 256 k-points, 4 steps) on 16 vCPUs.", "r²SCAN single point, 3 runs (8 atoms, 243 k-points, spin-polarised, light settings): 2.3 to 4.4 min each on 4 vCPUs (Intel Xeon), summing to 9.6 min.", "r²SCAN single point with band energies (16 atoms, 256 k-points, bands at 85 k-points, spin-polarised): 39 s on 16 vCPUs (AMD EPYC).", "Together these used 3.8 vCPU-hours."]}}